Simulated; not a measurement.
{"formula": "CdTe", "space_group": "F-43m", "property": "an insulator's band gap by Slater's half-occupation idea, a semilocal stand-in for GW", "method": {"name": "the DFT-1/2 method, starting from the crystal as relaxed in r²SCAN+rVV10", "program": "VASP 6.6.1; Quantum ESPRESSO 7.5 for the free atoms' tabulated potentials", "run_in": "PBEsol-1/2", "in_general": "Ferreira, Marques and Teles's method (2008) adds to PBEsol the change in an atom's potential on losing half an electron, cut off to give the widest gap. It is self-consistent, without spin–orbit coupling. Against Tran and Blaha's measured gaps (2017), ours average 0.3 eV too wide for 32 semiconductors (at worst 1.0), and too narrow for five wide-gap oxides (0.5), seven wide-gap halides (1.0), and copper(I) oxide and halides (0.9). Quantum ESPRESSO's atomic code gives that change in the potential, and VASP the levels. Our own scripts trim the change, add it to the PAW data, choose the shells and radii, and find the band edges.", "caveats": ["Its base functional and its rule for d shells were kept here partly because the alternatives overshot measured gaps further, and this crystal may have been among those compared."]}, "caution": "Some of these results are doubtful; see the notes after them.", "structure": {"cell": {"a": 6.52}, "sites": [["Cd", "4a", 0, 0, 0], ["Te", "4c", 0.25, 0.25, 0.25]], "relaxed_in": "r²SCAN+rVV10", "starting_structure": "a measured one from the Crystallography Open Database"}, "values": {"band_gap_in_PBEsol-1/2_in_eV": 1.89, "excess_of_the_least_direct_gap_over_the_band_gap_in_PBEsol-1/2_in_eV": 0}, "notes_on_the_results": {"notes": ["Band gap in PBEsol-1/2, by VASP, on the structure that r²SCAN+rVV10 gave: 1.89 eV, direct, at Γ.", "In plain PBEsol, the valence top's projection on the atoms' orbitals is 81% Te p and 13% Cd d. Half an electron was taken from Te 5p.", "The radius was scanned on a coarser k-mesh, where plain PBEsol gives a gap of 0.59 eV. With Te 5p's potential cut off at 1.81, 2.12 and 2.47 Å, the gap is 1.52, 1.86 and 1.77 eV, so 2.21 Å was taken, at the peak of a curve through those.", "With the correction, Cd 4d holds 16% of the top on that mesh, short of the quarter from which a shell is corrected. Correcting it too would give 2.23 eV there, in place of 1.88. That threshold is only a convention, and a like crystal may fall on its other side.", "With the correction, the projection is 79% Te p and 16% Cd d at the valence top, and 66% Cd s and 33% Te s at the conduction bottom.", "Band gap in r²SCAN+rVV10 itself, by our DFT code in the ground state: 1.17 eV, direct, at Γ."]}, "run_times": {"this_calculation": ["VASP, PBEsol-1/2 ground state and band-edge search, with the coarser runs that choose the correction (2 atoms, 5×5×5 k-mesh): 41 s on 16 vCPUs (Intel Xeon)."]}}